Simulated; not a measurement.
{"molecule": "TiF4(PMe3)", "what": "The cross section and rate for the ionisation of tetrafluoro(trimethylphosphine)titanium by electrons, with its polarisability, in the gas", "formula": "C3H9F4PTi", "ligands": {"PMe3": "trimethylphosphine"}, "about": "Each species is calculated as one molecule in vacuum, in its lowest form found. Molecules are chosen to fill series, and some have never been made.", "series": ["The ions of MF4(PMe3), in the gas", "The ions of TiF4L (L neutral), in the gas"], "method": {"structure": "The lowest form found of the neutral, a singlet, from starts that the learned potential OrbMol-v2 proposed. It was relaxed in ωB97X-D3(BJ), in PySCF.", "cross_section": "The binary-encounter-Bethe (BEB) model of Kim and Rudd (Phys. Rev. A 50, 3954), a formula with no fitted constant, on the binding and kinetic energies of Hartree–Fock orbitals from PySCF 2.15.1. Those are in def2-TZVP. The level with the largest share (96%) of the orbital that ωB97X-D3(BJ)'s ion lacks is moved to ωB97M-V's vertical ionisation energy, as is any that lies above that, and the others keep Hartree–Fock's energies, which are often too deep. The rates depend strongly on those levels, so they're rougher than the peak. It's the total over all the ions that a collision gives, but leaves out excitation followed by autoionisation. Orbitals of like energies are listed together. Atoms beyond Ne have that basis uncontracted, and SBKJC core potentials, after Huo and Kim (Chem. Phys. Lett. 319, 576). Ionisation from those cores is left out.", "on_G₀W₀'s_levels": "The same sum, on ωB97X-D3(BJ)'s orbitals in that basis, with their binding energies from PySCF's G₀W₀ (density-fitted, by analytic continuation), and with no level moved. Each estimates a band of the photoelectron spectrum, without spin–orbit coupling, though beyond about 20 eV a real band often breaks up into satellites. Levels that DFT puts deeper than 40 eV only keep DFT's energies, and are marked so. A level's make-up is Löwdin's, in the free atoms' orbitals.", "dipole_and_polarisability": "ωB97M-V without its VV10 term, in PySCF, with all electrons in x2c-TZVPPall and diffuse functions. The polarisability is the electronic part alone, from the dipole in small static fields."}, "checks_against_measurements": ["On 1 measured peak cross section of a transition metal's compound, BEB on Hartree–Fock's levels is off by 0.30 Å² (2.0%), but that is too few to judge. BEB on G₀W₀'s levels is off by 9.7%.", "The rates, and the cross sections away from the peak, aren't checked.", "On 23 measured first photoelectron bands of transition metals' compounds (mostly closed shells), G₀W₀ is off by a mean of 0.25 eV (2.6%) and at most 0.7 eV, which passes the limit of 5% that was set beforehand. Their deeper levels aren't checked.", "On 16 measured polarisabilities (of hydrides, halides, three metallocenes and OsO4), ωB97M-V is off by a mean of 0.31 Å³ (3.6%), which passes the limit of 6% that was set beforehand, as do its trends. It had no case like this one, so this counts as unchecked."], "vertical_ionisation_energy_eV": {"ωB97M-V": 9.73, "PBE0-D3(BJ)": 9.53, "r²SCAN-D4": 9.3, "B2GP-PLYP-D3(BJ)": 9.65}, "Hartree–Fock_orbitals_[binding_eV,kinetic_eV,electrons]": [[10.8, 31.6, 2, "moved to the ionisation energy"], [13.6, 29.3, 4], [15.5, 27.9, 2], [16.0, 28.9, 4], [16.3, 79.8, 4], [16.8, 30.5, 4], [16.8, 47.5, 2], [16.9, 83.7, 2], [17.4, 81.3, 6], [17.8, 56.3, 2], [18.0, 75.1, 4], [18.4, 83.1, 6], [20.7, 23.6, 2], [26.4, 33.6, 4], [29.0, 24.7, 2], [41.5, 108.1, 6], [42.2, 105.6, 2], [54.8, 66.5, 6], [85.1, 37.8, 2], [306.3, 435.9, 6], [714.7, 1013.4, 8]], "BEB_cross_section_Å²": {"10 eV": 0.0369, "12 eV": 0.329, "15 eV": 0.903, "20 eV": 3.55, "30 eV": 9.26, "50 eV": 14.8, "70 eV": 16.7, "100 eV": 17.1, "200 eV": 14.6, "500 eV": 9.16, "1000 eV": 5.71}, "its_peak": {"eV": 93, "Å²": 17.1}, "BEB_rate_coefficient_for_Maxwellian_electrons_m³_per_s": {"kT = 2 eV": {"value": 1.8e-16, "with_the_methods'_highest_and_lowest_ionisation_energies": [1.8e-16, 2.3e-16]}, "kT = 3 eV": {"value": 1.7e-15, "with_the_methods'_highest_and_lowest_ionisation_energies": [1.7e-15, 1.9e-15]}, "kT = 5 eV": {"value": 1.4e-14, "with_the_methods'_highest_and_lowest_ionisation_energies": [1.4e-14, 1.4e-14]}, "kT = 10 eV": {"value": 8.9e-14, "with_the_methods'_highest_and_lowest_ionisation_energies": [8.9e-14, 9.1e-14]}}, "on_G₀W₀'s_levels": {"G₀W₀_levels_[binding_eV,kinetic_eV,electrons,make-up]": [[10.0, 36.4, 2, "50% P 3p"], [12.8, 30.5, 4, "61% C 2p"], [13.8, 87.4, 4, "98% F 2p"], [14.3, 77.7, 2, "84% F 2p"], [14.6, 36.9, 2, "50% C 2p, 33% H 1s"], [14.6, 76.3, 6, "84% F 2p"], [15.0, 40.5, 4, "45% C 2p, 27% H 1s"], [15.0, 82.1, 2, "85% F 2p"], [15.3, 60.2, 4, "55% F 2p, 22% C 2p"], [15.7, 61.9, 6, "52% F 2p, 21% C 2p"], [15.7, 84.8, 2, "83% F 2p"], [15.8, 57.0, 2, "46% F 2p, 24% C 2p"], [16.2, 29.1, 2, "48% C 2p, 24% H 1s"], [18.7, 23.9, 2, "38% C 2p, 27% P 3s"], [23.3, 34.5, 4, "52% C 2s, 35% H 1s"], [25.1, 24.4, 2, "41% C 2s, 24% P 3s"], [35.1, 109.9, 6, "91% F 2s"], [35.7, 107.0, 2, "88% F 2s"], [46.8, 65.2, 6, "95% Ti 3p", "DFT's"], [71.9, 37.1, 2, "98% Ti 3s", "DFT's"], [280.2, 435.5, 6, "99% C 1s", "DFT's"], [673.2, 1012.9, 8, "100% F 1s", "DFT's"]], "BEB_cross_section_Å²": {"10 eV": 0.00562, "12 eV": 0.258, "15 eV": 1.11, "20 eV": 5.18, "30 eV": 11.7, "50 eV": 17.8, "70 eV": 19.7, "100 eV": 20.1, "200 eV": 17.0, "500 eV": 10.6, "1000 eV": 6.56}, "its_peak": {"eV": 90, "Å²": 20.1}, "BEB_rate_coefficient_for_Maxwellian_electrons_m³_per_s": {"kT = 2 eV": 2.1e-16, "kT = 3 eV": 2.2e-15, "kT = 5 eV": 1.8e-14, "kT = 10 eV": 1.1e-13}, "agreement": "Its first level, at 9.95 eV, is 2% above ωB97M-V's vertical ionisation energy. Its peak is 18% above that on Hartree–Fock's levels, and its rate at kT = 3 eV is 30% above theirs."}, "in_ωB97M-V": {"dipole_moment_D": 6.22, "mean_polarisability_Å³": 14.8}, "atoms_in_ωB97X-D3(BJ)_Å": "Ti 0.000 0.000 0.000; F 1.011 1.317 -0.629; F -0.173 0.581 1.668; F 0.784 -1.554 0.350; F -1.719 -0.017 -0.447; C 1.973 -1.163 -2.994; P 0.256 -0.866 -2.484; C -0.399 0.276 -3.734; C -0.593 -2.437 -2.813; H 2.036 -1.517 -4.033; H 2.543 -0.228 -2.891; H 2.420 -1.912 -2.324; H -1.467 0.449 -3.534; H 0.126 1.238 -3.649; H -0.277 -0.119 -4.754; H -1.665 -2.315 -2.599; H -0.193 -3.207 -2.139; H -0.464 -2.761 -3.857", "run_times": ["ωB97X-D3(BJ) relaxations of a neutral species, with its vibrations, and its single points in four functionals and with spin–orbit coupling, and its ions at that structure, its Hartree–Fock orbitals and its dipole in small fields, in PySCF (18 atoms): 1,226 s on 8 vCPUs (AMD EPYC).", "ωB97X-D3(BJ) single points of a neutral and its cation, with the neutral's Hartree–Fock orbitals and G0W0 levels, in PySCF (18 atoms): 296 s on 8 vCPUs (AMD EPYC)."]}